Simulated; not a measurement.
{"formula": "La3ScIn4", "space_group": "P4/mmm", "property": "orbital make-up of the electronic states", "method": {"name": "r²SCAN, with Löwdin's projections of the states", "program": "our DFT code", "known_error": "In our tests on 61 crystals, our DFT code and VASP agreed within 0.05 eV on a centre and 1 point on a share nine times in ten, but another choice of orbitals often changes a share by 10 to 60% of itself, and typically moves a centre by 0.1 eV, or by 0.3 for an early metal's d and 0.7 for a metal's p."}, "notes": ["Our DFT code projects the states on free atoms' orbitals, made orthogonal by Löwdin's method, and our own script averages over energy, so counts and shares are approximate.", "A shell's centre is the mean energy of the middle 80% of its filled states, over all its element's atoms, and its marks are the means around their 10% and 90% points. Its count includes its share of the bonds, so a formally empty shell has one too.", "Energies are from the Fermi level, and states are counted down to −12 eV, or −17 for La 5d, Sc 3d, In 5s and In 5p. A shell may have gaps between its marks, so its centre is a mean and needn't be a level. Weight in a distant band can pull a mark far out, and the centre too.", "Densities of states are of both spins, and are converged to about 5%, except beside narrow peaks and in dips. Those at the Fermi level are averaged over about 0.1 eV, so beside a steep edge they take in its tail.", "The rest of the states lies in shells that aren't named, such as most elements' outer s, or in no orbital, as between the atoms. Most metals' empty p shells aren't projected on, so their neighbours' counts and shares take in part of that weight.", "The d shells of La and Sc are wide enough to take in part of the neighbours' states, so their weight in the filled states and at the Fermi level can be too high.", "The f shell of La is empty in the free atom, so its count is mixed in from other states, and its weight in the filled states and at the Fermi level depends much on the projection.", "These states are calculated without spin–orbit coupling, which would split In 5p."], "structure": {"cell": {"a": 3.774, "c": 16.081}, "sites": [["La", "1a", 0, 0, 0], ["La", "2g", 0, 0, 0.2654], ["Sc", "1b", 0, 0, 0.5], ["In", "2h", 0.5, 0.5, 0.1334], ["In", "2h", 0.5, 0.5, 0.4009]], "relaxed_in": "r²SCAN", "starting_structure": "a calculated one from the Alexandria database"}, "values": {"filled_shells": {"La 5d": {"electrons_per_atom": 2.2, "centre_eV": -1.75, "lower_mark_eV": -5.3, "upper_mark_eV": -0.2}, "La 4f": {"electrons_per_atom": 0.1, "centre_eV": -1.02, "lower_mark_eV": -3.3, "upper_mark_eV": -0.2}, "Sc 3d": {"electrons_per_atom": 1.8, "centre_eV": -1.64, "lower_mark_eV": -5.1, "upper_mark_eV": -0.3}, "In 5s": {"electrons_per_atom": 1.2, "centre_eV": -5.5, "lower_mark_eV": -6.9, "upper_mark_eV": -3.3}, "In 5p": {"electrons_per_atom": 2.1, "centre_eV": -1.79, "lower_mark_eV": -4.7, "upper_mark_eV": -0.5}}, "states_at_the_fermi_level_per_eV_per_atom": 0.56, "mean_states_per_eV_per_atom_in_ranges_from_the_fermi_level": {"−1.5 to 0 eV": 0.71, "−0.3 to 0 eV": 0.64, "0 to 0.3 eV": 0.58, "0 to 1.5 eV": 1.12}, "shares_at_the_fermi_level_percent": {"La 5d": 46, "In 5p": 22, "Sc 3d": 17, "La 4f": 6, "In 5s": 4, "the rest": 4}, "states_at_the_fermi_level_per_eV_per_atom_of_its_element": {"La 5d": 0.69, "La 4f": 0.093, "Sc 3d": 0.76, "In 5s": 0.05, "In 5p": 0.25}}, "ground_state": {"method": "r²SCAN", "program": "our DFT code", "energy_above_hull_meV_per_atom": 29, "magnetic_order": "none"}, "notes_on_the_results": {"notes": ["Within 1.5 eV of the Fermi level the density of states, per eV and atom and averaged over about 0.1 eV, is highest (1.51) at +0.85 eV. Within 1.5 eV of the Fermi level it is lowest (0.55) at +0.15 eV."]}, "run_times": {"this_property": ["Our DFT code, r²SCAN single point with density of states (8 atoms, 300 k-points, 1,156-point k-mesh for the density of states): 16 s on 16 vCPUs (AMD EPYC)."]}}